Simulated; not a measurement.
{"formula": "CuSF", "space_group": "P-1", "property": "electric field gradients and quadrupole couplings", "method": {"name": "r²SCAN", "program": "dft", "known_error": "In our tests on 74 crystals, none a known magnet or with a U, 83 quadrupole couplings lay typically 10% from the measured ones, but small ones can be far off, and in four salts with nearly degenerate d orbitals Fe's Mössbauer splittings were mostly 1.6 to 3 times too large."}, "notes": ["The gradients are for atoms at rest. Vzz is the tensor's principal value of largest size. A coupling is the size of eQVzz/h, for the isotope's tabulated quadrupole moment Q (Stone, IAEA, INDC(NDS)-0833, 2021). A site's number counts its element's sites in the structure's order.", "The gradients are those of the magnetic state, whose order, uneven filling of the orbitals or slight distortion can give a site a gradient or an asymmetry that the structure's symmetry forbids. Where it makes a site's atoms differ, the largest is given. An NQR line leaves out the hyperfine field of that order, which would split it.", "The remaining notes are on the crystal's structure and ground state.", "Without a U, r²SCAN can turn an insulating oxide or halide with moments into a metal."], "caution": "Some of these results are doubtful; see the notes after them.", "values": {"sites": {"Cu1": {"Vzz_1e21_V_per_m2": -9.05, "asymmetry": 0.26, "Vzz_axis": "at 88° to its shortest bond (to F)", "isotope": "63Cu", "quadrupole_coupling_size_MHz": 48.1, "highest_NQR_line_MHz": 24.3}, "Cu2": {"Vzz_1e21_V_per_m2": -7.25, "asymmetry": 0.44, "Vzz_axis": "towards a neighbouring F", "isotope": "63Cu", "quadrupole_coupling_size_MHz": 38.5, "highest_NQR_line_MHz": 19.9}, "S": {"Vzz_1e21_V_per_m2": 17.8, "asymmetry": 0.13, "isotope": "33S", "quadrupole_coupling_size_MHz": 29.8, "highest_NQR_line_MHz": 15.0}, "F": {"Vzz_1e21_V_per_m2": 11.1, "asymmetry": 0.49}}}, "structure": {"cell": {"a": 3.41, "b": 4.506, "c": 5.561, "alpha": 97.31, "beta": 94.57, "gamma": 90.08}, "sites": [["Cu", "1a", 0, 0, 0], ["Cu", "1h", 0.5, 0.5, 0.5], ["S", "2i", 0.0115, 0.1886, 0.6207], ["F", "2i", 0.4058, 0.2657, 0.1381]], "relaxed_in": "r²SCAN", "starting_structure": "a calculated one from the Open Quantum Materials Database"}, "ground_state": {"method": "r²SCAN", "program": "dft", "energy_above_hull_meV_per_atom": 50, "magnetic_order": "antiferromagnetic"}, "notes_on_the_results": {"notes": ["By Löwdin's projections, Cu1's d orbitals hold 9.42 electrons, and dxy + dx²−y² − (dxz + dyz)/2 − dz² is −0.45, with z along the axis of Vzz; Cu2's d orbitals hold 9.58 electrons, and dxy + dx²−y² − (dxz + dyz)/2 − dz² is −0.20, with z along the axis of Vzz. These counts move charge from anions to cations, so they compare only between sites with like neighbours, and to about 0.03 electron. A positive imbalance makes Vzz more positive, but uneven p orbitals, which aren't counted, often outweigh it.", "At S and F, a coarser mesh of k-points may change the gradient by up to a quarter, or by 0.04 × 10²¹ V/m² where it is small.", "The remaining notes are on the crystal's structure and ground state.", "The crystal's relaxation began in space group P2/m with 6 atoms in the primitive cell, and didn't keep that symmetry.", "DFT often gives a metal weak moments that the real one lacks, so this one's may not be real."]}, "run_times": {"this_property": ["r²SCAN single point with electric field gradients (12 atoms, 1,120 k-points, spin-polarised): 2.0 min on 16 vCPUs (Intel Xeon).", "r²SCAN single point with electric field gradients (12 atoms, 576 k-points, spin-polarised): 3.1 min on 4 vCPUs (Intel Xeon).", "r²SCAN single point (12 atoms, 576 k-points, spin-polarised): 3.1 min on 4 vCPUs (Intel Xeon).", "Together these used 57 vCPU-minutes."]}}